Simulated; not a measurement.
{"formula": "CsTa3O6(SeO3)2", "space_group": "P-3m1", "property": "point defect", "of": {"defect": "O vacancy", "site": ["O", "6i", 0.4925, 0.5075, 0.8233]}, "method": {"name": "r²SCAN supercell at one k-point, searched from several starting structures in PBEsol, corrected for its size, and set against HSE06's band edges", "program": "VASP 6.6.1, with our DFT code for the band edges and the permittivity, and pydefect 0.10.1 for the correction", "known_error": "Seven anion vacancies' levels were 0.6 eV from measured ones on average; formation energies were 0.5 eV off for Schottky and Frenkel pairs, nearly all in halides, and a like calculation of neutral oxygen vacancies was 0.8 eV off."}, "notes": ["In such a compound of Ta, HSE06's gap may be too wide as well as too narrow, and the levels' depths err with it. The edges' error also passes into the formation energies of charged states, and of those with a shallow or localised carrier.", "The remaining notes are on the crystal's structure and ground state.", "In a wide-gap oxide of Ti, V, Nb, Ta, Mo or W, the gap in r²SCAN is typically 0 to 15% below the measured edge of absorption, by our tests."], "caution": "Some of these results are doubtful; see the notes after them.", "values": {"host_band_gap_eV": 4.14, "stable_charges": [2, 0], "further_charges_may_be_stable": true, "transition_levels": [{"charges": "+2/0", "above_valence_band_eV": 2.58, "below_conduction_band_eV": 1.57}], "formation_energy_with_fermi_level_at_valence_band_top_eV": {"+2": -3.44, "+1": -0.77, "0": 1.71}, "formation_energy_with_fermi_level_in_mid_gap_eV": 0.71, "growth_for_these_energies": {"favours_the_defect": "most", "chemical_potentials_from_elements_at_0_K_eV": {"O": -1.36}, "in_equilibrium_with": ["elemental Se", "solid Cs₃Ta₅O₁₄ from the Materials Project", "solid CsTa₅O₁₃ (structure by analogy)"]}, "opposite_growth": {"chemical_potentials_from_elements_at_0_K_eV": {"O": -1.1}, "in_equilibrium_with": ["O₂ gas at 1000 K and 1 bar"], "adds_to_formation_energy_eV": 0.26}, "capture_of_a_carrier": {"charge_before": 0, "captures": "hole", "zero_phonon_line_eV": 2.49, "relaxation_energy_eV": 1.21, "mean_phonon_energy_meV": 65, "huang_rhys_factor": 18.6, "classical_barrier_to_nonradiative_capture_eV": 0.34, "emission_peak_if_radiative_eV": 1.28, "emission_width_at_300_K_eV": 0.71}}, "structure": {"cell": {"a": 5.549, "c": 10.662}, "sites": [["Cs", "1a", 0, 0, 0], ["Ta", "1b", 0, 0, 0.5], ["Ta", "2d", "1/3", "2/3", 0.3016], ["Se", "2d", "1/3", "2/3", 0.7501], ["O", "6i", 0.1658, 0.8342, 0.3918], ["O", "6i", 0.4925, 0.5075, 0.8233]], "relaxed_in": "r²SCAN", "starting_structure": "a measured one from the Crystallography Open Database"}, "ground_state": {"method": "r²SCAN", "program": "our DFT code", "energy_above_hull_meV_per_atom": 0, "magnetic_order": "none"}, "notes_on_the_results": {"notes": ["Charges from +2 to 0 were calculated, in a supercell of 54 atoms whose images lie 9.6 Å apart. There, at one mean-value k-point, away from Γ, VASP relaxed six defect structures with PBEsol, and then, with r²SCAN, the best at each charge that the defect held. A relaxation stops, often at its first step in the second functional, once it is predicted to gain under 4 meV more in the first or 8 meV in the second, and that gain is counted. One that runs out of steps may have up to 50 meV left. The size correction (after Kumagai and Oba) uses a static permittivity of 8 to 61 by axis. Of two sites it is on the one that is lowest at a charge of +2, by 0.08 eV in PBEsol. Its other charges were started only there, and on another site its levels may differ.", "Aligned by the mean electrostatic potential, HSE06's valence-band top lies 0.71 eV below r²SCAN's, and its conduction-band bottom 0.29 eV above r²SCAN's, whose gap is 3.14 eV with the supercell's settings. These values leave out spin–orbit coupling, which narrows the ground state's gap by 0.08 eV. Unless it is said below, a deep level stays put while those edges move, so its depth changes by that edge's shift.", "The level (+2/0) takes more than one electron at once, but there the charge +1 lies 0.09 eV higher, so near that a negative U isn't shown.", "At a charge of +2, its nearest Se (at first 1.72 Å away) moves about 0.75 Å outwards. At a charge of 0, its nearest Se (at first 1.72 Å away) moves about 0.1 Å inwards.", "At a charge of 0 the defect can capture a hole from the valence-band top, which frees 2.49 eV. The atoms then move, by 4.5 amu^½ Å in mass-weighted distance, and give 1.21 eV to phonons, so the emission peaks at 1.28 eV. Of that relaxation, 0.49 eV is the correction for the cell's size, mostly for the ions' polarisation beyond it. The motion and its forces are only those within the cell. By the forces that set off that motion, the phonons' mean energy is 65 meV, and so the Huang–Rhys factor is 19. That makes the band 0.66 eV wide at half its height in the cold, and 0.71 eV at 300 K. The two states' parabolas cross 0.34 eV up, which is the classical barrier to capture without light. Any error in HSE06's gap passes into these energies. This capture is at the level (+1/0), 2.49 eV above the valence-band top and 1.66 eV below the conduction-band bottom. That isn't among the levels above, since the state at a charge of +1 misses being stable by 0.09 eV where it comes nearest. In that state, with one unpaired electron and 53% of the atoms' spin on one Se, its nearest Se (at first 1.72 Å away) moves by under 0.05 Å on average. Stiff modes rule the phonons' mean energy, so the Huang–Rhys factor is a lower bound. The hole is taken from its band's edge, though by this method it first traps itself in this crystal, by 0.84 eV, which would lower the zero-phonon line by as much. In our tests in GaN, this method's emission peaks were 0.15 to 0.9 eV too low.", "No run was made at a negative charge, since the search stops where PBEsol shows no level of the defect's own for more electrons, so such a state isn't ruled out.", "O₂ is taken as no richer than at 1000 K and 1 bar, and all else is at 0 K. With the Fermi level less than 1.72 eV above the valence-band top its energy is below zero, so it would form until it had pushed the Fermi level back."]}, "run_times": {"this_property": ["Our DFT code, r²SCAN single point (18 atoms, 48 k-points): 10 s on 4 vCPUs (Intel Xeon).", "Our DFT code, HSE06 single point with band energies (18 atoms, 36 k-points, bands at 1 k-point): 47 s on 16 vCPUs (AMD EPYC).", "Our DFT code, r²SCAN single point with band energies (18 atoms, 81 k-points, bands at 4 k-points): 12 s on 4 vCPUs (Intel Xeon).", "Our DFT code, r²SCAN DFPT Γ-point phonons, permittivity and Born charges with their ground state (18 atoms, 48 k-points, further k-points of its own for the field's response): 40 s on 16 vCPUs (AMD EPYC).", "pydefect, finite-size charge corrections, 9 runs: 2 to 3 s each on 4 vCPUs (AMD EPYC), summing to 22 s.", "Its runs, timed or not, include those on the perfect crystal, and any on an element, but not those behind its hull of competing phases."]}}